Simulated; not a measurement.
{"formula": "SrVSeO6", "space_group": "P-31c", "property": "band gap and magnetic moments under pressure", "method": {"name": "r²SCAN, from cells of slightly less and more volume with the shape and atoms relaxed, at 0 K", "program": "dft", "known_error": "In our tests of r²SCAN on nine mostly stiff crystals without moments, the gap's dE/d ln V was on average 1.0 eV from the measured one and its dE/dP 7 meV per GPa, though a soft crystal's error per GPa can be many times that, and those tests say nothing of a magnet's slopes."}, "notes": ["The remaining notes are on the crystal's structure and ground state.", "r²SCAN can choose the wrong magnetic order, or give one to a crystal that really has none."], "caution": "Some of these results are doubtful; see the notes after them.", "structure": {"cell": {"a": 4.994, "c": 10.672}, "sites": [["Sr", "2b", 0, 0, 0], ["V", "2c", "1/3", "2/3", 0.25], ["Se", "2d", "2/3", "1/3", 0.25], ["O", "12i", 0.0154, 0.3994, 0.6518]], "relaxed_in": "r²SCAN", "starting_structure": "a calculated one from the Alexandria database"}, "values": {"gap_slope_with_pressure_meV_per_GPa": 0.8, "gap_slope_with_log_volume_eV": -0.09, "least_direct_gap_slope_with_log_volume_eV": -0.16, "log_moment_slope_with_log_volume": 0.15, "hydrostatic_bulk_modulus_GPa": 102}, "ground_state": {"method": "r²SCAN", "program": "dft", "energy_above_hull_meV_per_atom": 147, "band_gap_eV": 0.9, "magnetic_order": "antiferromagnetic"}, "notes_on_the_results": {"notes": ["With 2% less and more volume (steps of 0.02 in ln V), and the shape and atoms relaxed, in the same magnetic order, the pressure changes by +2.13 and −1.95 GPa, which is a bulk modulus of 102 GPa. Each 1% of volume changes a by 0.17% and c by 0.66%.", "The r²SCAN gap changes by +3 meV when squeezed and by −1 meV when stretched, so dE/d ln V is −0.09 eV and dE/dP is 0.8 meV per GPa. The two sides differ, so that slope is rough.", "The least direct gap changes by +4 meV when squeezed and by −2 meV when stretched, so its dE/d ln V is −0.16 eV and its dE/dP is 1.6 meV per GPa.", "The integral of the spin density's size, which is 0.12 μB per atom, changes by −0.30% when squeezed and by +0.30% when stretched, so d ln m/d ln V is 0.15.", "A slope of under 1 eV in the volume is within the method's error, so even its sign is unsure.", "The remaining notes are on the crystal's structure and ground state.", "Without a U, the gap in r²SCAN of a compound with moments on an open d shell can be several times too narrow."]}, "run_times": {"this_property": ["r²SCAN relaxation in a fixed cell, 9 runs (36 atoms, 90 k-points, spin-polarised): from 44 s (3 steps) to 3.2 min (6 steps) on 16 vCPUs, summing to 12 min.", "r²SCAN single point with band energies, 3 runs (36 atoms, 90 k-points, bands at 57 k-points, spin-polarised): 62 to 93 s each on 16 vCPUs, summing to 3.7 min.", "Together these used 4.1 vCPU-hours."]}}